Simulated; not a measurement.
{"formula": "Ti2Pd9Pt", "space_group": "P4/mmm", "property": "relaxed structure and formation energy", "method": {"name": "r²SCAN", "program": "dft", "known_error": "On alloys and other crystals with few anions or none in our tests, it missed measured formation enthalpies by 0.05 eV per atom and volumes by 1.5% on average. Its competing phases and elements may have used any of our builds. Put on one zero, their energies agreed within 0.13 meV per atom in nine of ten, but about one magnetic run in fifty ended in another state."}, "notes": ["A learned potential took the relaxation's first steps, and DFT finished it. No distortion of lower symmetry was looked for, except any that an order of spins or orbitals brings, so the crystal may be unstable against one.", "The values with spin–orbit coupling rest on a further run, with no atom moved. All the others leave it out.", "The hull is built from a list of measured and predicted phases of these elements, in the same method. Most of those were relaxed by a learned potential and then loosely by DFT, which in a few left the potential's cell as it was.", "In our tests the cohesive energies of 22 transition metals missed by 0.4 eV per atom on average, and a compound carries its elements' errors in proportion.", "The states at the Fermi level are averaged over about 0.1 eV.", "A label such as Pd1 counts that element's sites, in the structure's order.", "The formation energy is relative to ω-Ti (lower in r²SCAN than its usual form), fcc Pd (ferromagnetic in r²SCAN, unlike the real metal; the moments lower that metal by about 10 meV per Pd atom) and fcc Pt.", "Our list of phases has no other structure of this formula, so none was compared."], "values": {"formation_energy_eV_per_atom": -0.473, "energy_above_hull_meV_per_atom": 48, "cohesive_energy_eV_per_atom": 4.8, "band_gap_eV": 0.0, "states_at_fermi_level_per_eV_per_atom": 0.7, "unenhanced_sommerfeld_coefficient_mJ_per_K2_per_mol_of_atoms": 1.64, "density_g_per_cm3": 11.62, "volume_Å3_per_atom": 14.87, "magnetic_order": "none", "formation_energy_with_spin_orbit_eV_per_atom": -0.471, "band_gap_with_spin_orbit_eV": 0.0, "states_at_fermi_level_with_spin_orbit_per_eV_per_atom": 0.68, "dimensions_of_bonding": 3, "is_polar": false, "nearest_neighbours_Å": {"Ti–Pd": 2.67, "Pd–Pd": 2.73, "Pd–Pt": 2.76}, "neighbours": {"Ti": "12 Pd (4 at 2.67, 4 at 2.76 and 4 at 2.79 Å) [cuboctahedron]", "Pd1": "4 Pt at 2.76 Å and 8 Pd at 2.83 Å [cuboctahedron]", "Pd2": "8 Pd (4 at 2.73 and 4 at 2.76 Å) and 4 Ti at 2.79 Å [cuboctahedron]", "Pd3": "8 Pd at 2.73 Å and 4 Ti at 2.76 Å [cuboctahedron]", "Pd4": "2 Ti at 2.67 Å, 8 Pd (2 at 2.73, 4 at 2.76 and 2 at 2.83 Å) and 2 Pt at 2.83 Å [cuboctahedron]", "Pt": "12 Pd (4 at 2.76 and 8 at 2.83 Å) [cuboctahedron]"}, "shortest_distances_of_other_pairs_Å": {"Ti–Pt": 3.87, "Ti–Ti": 3.9, "Pt–Pt": 3.9}, "lowest_mixture_of_other_formulas": [{"formula": "TiPd5", "space_group": "Cmmm", "share_of_atoms": 0.444, "formation_energy_eV_per_atom": -0.491, "structure_is_by_analogy": true}, {"formula": "TiPd8", "space_group": "I4/mmm", "share_of_atoms": 0.333, "formation_energy_eV_per_atom": -0.357, "structure_is_by_analogy": true}, {"formula": "Ti2Pd3Pt3", "space_group": "P6_3/mmc", "share_of_atoms": 0.222, "formation_energy_eV_per_atom": -0.826, "structure_is_from": "our own calculations"}], "energy_above_that_mixture_meV_per_atom": 48}, "structure": {"cell": {"a": 3.9, "c": 11.732}, "sites": [["Ti", "2g", 0, 0, 0.3296], ["Pd", "1c", 0.5, 0.5, 0], ["Pd", "2e", 0, 0.5, 0.5], ["Pd", "2h", 0.5, 0.5, 0.3368], ["Pd", "4i", 0, 0.5, 0.1743], ["Pt", "1a", 0, 0, 0]], "relaxed_in": "r²SCAN", "before_relaxation": {"source": "a calculated one from the Alexandria database", "space_group": "P4/mmm", "cell": {"a": 3.933, "c": 11.835}, "sites": [["Ti", "2g", 0, 0, 0.3297], ["Pd", "1c", 0.5, 0.5, 0], ["Pd", "2e", 0, 0.5, 0.5], ["Pd", "2h", 0.5, 0.5, 0.3366], ["Pd", "4i", 0, 0.5, 0.174], ["Pt", "1a", 0, 0, 0]]}}, "notes_on_the_results": {"notes": ["No lower state came from starting with parallel or opposed spins."]}, "run_times": {"relaxation_and_ground_state": ["The learned potential PET-MAD, first guess at the structure, which DFT may not use (12 atoms): 14 s on 4 vCPUs (AMD EPYC).", "r²SCAN single point, 9 runs (12 atoms): from 7 s (196 k-points, light settings) to 18 s (486 k-points) on 4 vCPUs (AMD EPYC), summing to 1.8 min.", "r²SCAN single point, 3 runs (24 atoms, spin-polarised, light settings): from 12 s (100 k-points) to 20 s (128 k-points) on 16 vCPUs (AMD EPYC), summing to 49 s.", "r²SCAN relaxation, 2 runs (12 atoms, 5 steps): 11 s (196 k-points) and 16 s (486 k-points) on 16 vCPUs (AMD EPYC).", "r²SCAN single point with band energies (12 atoms, 256 k-points, bands at 126 k-points): 13 s on 16 vCPUs (AMD EPYC).", "r²SCAN single point with density of states (12 atoms, 128 k-points, 1,024-point k-mesh for the density of states): 20 s on 4 vCPUs (AMD EPYC).", "r²SCAN+SOC single point with density of states (12 atoms, 128 k-points, 1,024-point k-mesh for the density of states): 22 s on 16 vCPUs (AMD EPYC).", "Together these used 39 vCPU-minutes."]}}